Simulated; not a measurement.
{"formula": "RbSn2Br5", "space_group": "I4/mcm", "property": "relaxed structure and ground state", "method": {"name": "B3LYP", "program": "dft", "in_general": "The crystal is relaxed with density functional theory in a plane-wave PAW code, using B3LYP, a hybrid functional that was fitted to molecules, with a fifth of exact exchange, with spin. DFT starts from a learned potential's guess (PET-MAD or PET-OMat) where that lies near the starting structure, and from the starting structure too where the guess goes far. A few collinear magnetic orders are tried wherever a moment survives, and the relaxation keeps the starting symmetry unless such an order lowers it. All this is at 0 K, for perfectly ordered crystals, without zero-point energy, spin–orbit coupling, a Hubbard U or long-range dispersion forces. Here r²SCAN relaxes each crystal first and searches its magnetic orders. B3LYP then relaxes it again on a coarser k-mesh, and its energy is corrected to the usual mesh by the change that r²SCAN shows between the two. In HSE06, where we tested it, that leaves an error of about 2 meV per atom in an insulator, and up to 20 in a metal. Where both functionals give a crystal no moments and a gap of over 0.15 eV, and r²SCAN shows that the coarser mesh displaces its structure, that is corrected in the same way."}, "structure": {"cell": {"a": 8.908, "c": 15.582}, "sites": [["Rb", "4a", 0, 0, 0.25], ["Sn", "8h", 0.1958, 0.6958, 0], ["Br", "4c", 0, 0, 0], ["Br", "16l", 0.1623, 0.6623, 0.3691]], "relaxed_in": "B3LYP", "starting_structure": "a calculated one from the Materials Project", "before_relaxation": {"space_group": "I4/mcm", "cell": {"a": 8.472, "c": 15.096}, "sites": [["Rb", "4a", 0, 0, 0.25], ["Sn", "8h", 0.1815, 0.6815, 0], ["Br", "4c", 0, 0, 0], ["Br", "16l", 0.1631, 0.6631, 0.3672]]}}, "values": {"volume_Å3_per_atom": 38.64, "density_g_per_cm3": 3.88, "formation_energy_eV_per_atom": -1.145, "band_gap_eV": 3.71, "least_direct_gap_eV": 3.84, "magnetic_order": "none"}, "notes_on_the_results": {"notes": ["Relaxed RbSn₂Br₅: space group I4/mcm, 16 atoms in the primitive cell, 38.64 Å³ per atom, 3.88 g/cm³", "Neighbours: Rb has 10 Br (8 at 3.82 and 2 at 3.90 Å). Sn has 4 Br (2 at 2.71 and 2 at 3.22 Å, the nearest two 98° apart) [SnBr₄, all to one side, with angles of 82, 98 and 156°; 4 more Br at 3.80 Å]. Br1 has 4 Sn at 3.22 Å and 2 Rb at 3.90 Å. Br2 has 1 Sn at 2.71 Å and 2 Rb at 3.82 Å.", "Formation energy: −1.145 eV per atom, from bcc Rb (space group Im-3m), grey Sn (space group Fd-3m) and solid Br₂ (space group Cmce).", "Magnetism: no moments.", "r²SCAN had relaxed the crystal to 33.87 Å³ per atom.", "Band gap (B3LYP): 3.71 eV, indirect, from a point near k = (0.3, 0.3, 1) to Γ. The least direct gap is 3.84 eV, at the zone-boundary point k = (0, 0, 1). On this structure r²SCAN's gap is 2.80 eV, and its least direct gap is 2.93 eV. Here k is in the reciprocal axes of the conventional cell."]}, "run_times": {"this_calculation": ["r²SCAN single point, 4 runs (16 atoms): from 9 s (16 k-points) to 15 s (75 k-points) on 4 vCPUs (AMD EPYC), summing to 48 s.", "r²SCAN relaxation (16 atoms, 16 k-points, 4 steps): 19 s on 4 vCPUs (Intel Xeon).", "B3LYP relaxation (16 atoms, 16 k-points, 6 steps): 73 s on 16 vCPUs (AMD EPYC).", "r²SCAN single point with band energies, 2 runs (16 atoms, 16 k-points): 9 s (bands at 37 k-points) and 22 s (bands at 38 k-points) on 16 vCPUs.", "B3LYP single point with band energies (16 atoms, 16 k-points, bands at 2 k-points): 39 s on 16 vCPUs (Intel Xeon).", "Together these used 43 vCPU-minutes."]}}